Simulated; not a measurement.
{"material": "amorphous Al₆₈Hf₂₀Nb₁₂ oxide", "nominal_atomic_percent": {"Al": 25.0, "Hf": 7.35, "Nb": 4.41, "O": 63.24}, "how_its_cells_were_made": "The learned potential PET-MAD-S 1.6 cooled 6 melts of about 102 atoms (starting temperature 3000 to 3500 K) at 66 to 78 K/ps, with its pressure corrected to DFT's, to 45% of their starting temperature, and then to 300 K in a few ps. VASP, in r²SCAN+rVV10 without spin, then relaxed each glass's atoms and volume at 0 K. Springs kept the hot anions from pairing. So fast a quench leaves more disorder than a real glass has, and the composition may really crystallise or unmix.", "cell": "Number 5 of 6. One cell's values scatter about the glass's.", "atoms_in_the_cell": {"Al": 25, "Hf": 7, "Nb": 5, "O": 64}, "structure": {"method": "A learned potential's quench, last relaxed in r²SCAN+rVV10 by our DFT code.", "cubic_cell_side_angstrom": 10.403, "positions_angstrom": {"Al": [[9.98, 3.27, 3.83], [2.9, 8.62, 8.31], [0.69, 1.03, 5.15], [6.21, 2.01, 7.48], [4.05, 5.32, 1.34], [2.51, 5.92, 9.13], [2.97, 0.62, 1.99], [1.32, 4.56, 1.38], [6.89, 6.42, 1.38], [3.13, 2.5, 9.78], [7.32, 9.57, 7.06], [10.05, 6.97, 2.14], [4.82, 7.86, 5.95], [2.68, 6.37, 3.75], [0.01, 6.48, 4.89], [4.73, 10.17, 0.3], [0.22, 2.05, 0.89], [0.8, 3.39, 8.64], [8.01, 6.47, 6.89], [9.0, 8.4, 10.4], [3.19, 1.45, 7.0], [2.12, 9.08, 5.26], [4.52, 8.21, 2.96], [9.71, 4.35, 6.76], [9.24, 5.54, 9.98]], "Hf": [[5.99, 4.5, 9.26], [7.84, 1.23, 10.02], [6.53, 4.71, 5.19], [10.4, 8.08, 7.66], [7.39, 8.27, 3.89], [3.72, 4.79, 6.82], [10.13, 10.09, 2.53]], "Nb": [[3.14, 3.2, 4.09], [6.57, 3.37, 2.31], [7.58, 1.2, 4.33], [5.75, 7.6, 9.07], [0.24, 0.71, 8.15]], "O": [[3.0, 8.1, 4.08], [2.08, 1.88, 8.41], [0.09, 2.67, 7.05], [1.0, 6.33, 3.24], [0.08, 3.36, 2.11], [1.53, 9.74, 8.31], [7.37, 9.92, 5.36], [6.76, 6.2, 8.2], [2.2, 0.44, 5.99], [9.82, 4.5, 8.69], [6.31, 1.54, 3.04], [1.7, 7.38, 8.69], [1.94, 4.69, 8.0], [9.49, 7.14, 9.27], [10.05, 2.01, 9.52], [4.03, 6.5, 2.61], [0.88, 7.88, 5.8], [8.43, 8.23, 7.14], [10.04, 0.1, 6.52], [7.57, 5.22, 0.07], [10.11, 4.65, 4.95], [10.37, 5.63, 0.94], [9.26, 0.89, 1.15], [9.31, 7.42, 3.78], [4.08, 3.78, 9.12], [7.97, 3.31, 3.87], [3.99, 9.55, 1.84], [4.91, 6.1, 5.79], [8.44, 7.28, 1.33], [6.21, 7.87, 2.3], [2.58, 5.6, 0.42], [5.36, 6.36, 0.23], [9.83, 6.25, 6.73], [2.69, 5.13, 5.02], [1.01, 9.99, 4.08], [5.41, 8.6, 4.49], [3.51, 1.57, 3.32], [1.29, 0.82, 1.63], [9.51, 9.82, 9.21], [4.68, 1.17, 7.77], [1.28, 2.58, 4.4], [3.34, 8.57, 6.61], [5.17, 3.95, 1.05], [6.84, 5.26, 2.78], [4.07, 6.36, 8.35], [7.17, 8.42, 9.81], [5.85, 8.52, 7.3], [2.75, 4.26, 2.46], [6.88, 2.78, 8.98], [6.34, 0.31, 0.31], [3.65, 1.19, 0.4], [7.39, 0.61, 8.01], [6.81, 2.05, 5.8], [9.56, 1.48, 4.19], [4.22, 8.94, 9.48], [5.06, 3.73, 4.05], [1.57, 3.22, 0.06], [5.58, 3.95, 7.06], [8.21, 9.94, 3.1], [7.3, 6.65, 5.26], [3.35, 2.91, 6.05], [7.97, 4.59, 6.6], [7.66, 2.8, 1.01], [0.01, 8.58, 1.29]]}}, "density": {"method": "The volume that VASP's r²SCAN+rVV10 gave after the learned potential's quench.", "known_error": "It was 4% from the measured density (root mean square) in 45 oxide glasses and dense films.", "g_per_cm3": 5.03}, "thermal_conductivity": {"method": "Calculated by the harmonic theory of Allen and Feldman, in r²SCAN+rVV10 without spin, by our plane-wave PAW DFT code. That relaxed the cell's atoms again at its volume, to 0.003 eV/Å, and found its force constants by perturbation theory, at 500 eV and Γ. They were interpolated to 4×4×4 wavevectors, with the long-ranged forces of the Born charges. A mode's diffusivity sums its couplings to the others by the heat flux, and we gave that sum's delta function a Gaussian's standard deviation of 1.4 meV, which is four spacings of the lower half of the modes. The modes have Bose–Einstein statistics, and the structure is frozen at every temperature. Anharmonicity, the long free paths of sound waves, any electrons' heat and a film's interfaces are left out.", "known_error": "It usually reads low, and it failed its check on films. For about 55 bulk oxide glasses at room temperature, it gave a median 0.8 of the measured value, and 0.65 to 1.1 for eight in ten. About a quarter of those were measured as diffusivities, which we multiplied by our own heat capacities. For 19 oxide and nitride films the median was 0.8 too, but that range was 0.5 to 1.6, and it predicted the changes between one laboratory's films no better than assuming none. In–Zn and In–Ga–Zn oxides read 0.45 to 0.75, and no oxide of Hf or Zr could be checked. Other temperatures are nearly unchecked, and the cold values can be much lower still, as Si₃N₄'s was at 100 K.", "at_300_k_w_per_m_k": 1.11, "along_x_y_and_z_at_300_k_w_per_m_k": [1.11, 1.11, 1.11], "by_temperature_w_per_m_k": {"100 K": 0.434, "150 K": 0.677, "200 K": 0.866, "250 K": 1.01, "300 K": 1.11, "400 K": 1.24, "500 K": 1.32, "600 K": 1.36}}, "dielectric_response": {"method": "Perturbation theory in r²SCAN+rVV10 by our DFT code, on a shifted 2×2×2 mesh, with the ions' part from the harmonic modes at Γ. One soft mode can dominate that part in a cell.", "known_error": "These weren't themselves checked against measurements. In 356 oxide cells both constants were a median 2% above those of a method in VASP, whose static constant erred by about 25% against measured oxides. That one was 1.6 to 1.8 times too high for five of nine films with much La or Zr, and only 0.4 to 0.6 of the four highest measured constants, those of Nb₂O₅, SrTa₂O₆, LaLuO₃ and a bismuth borate.", "electronic_dielectric_constant": 3.57, "static_dielectric_constant": 15.6, "mean_born_charges_e": {"Al": 3.0, "Hf": 4.74, "Nb": 5.36, "O": -2.11}}, "run_times": ["r²SCAN+rVV10 relaxation, perturbation theory with a field and Allen–Feldman sums in our DFT code (101 atoms): 474 s on 16 vCPUs (AMD EPYC)."]}